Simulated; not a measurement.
{"formula": "SrCaMg2Sn2", "space_group": "P3m1", "property": "band gap", "method": {"name": "HSE06, without phonons or spin–orbit coupling, but for the values that name the coupling", "program": "dft", "known_error": "In our tests HSE06 closed several narrow gaps, of up to 0.3 eV, and an optical one of 0.75 eV. A zero can also be false where the real crystal has a lower symmetry."}, "structure": {"cell": {"a": 4.947, "c": 8.018}, "sites": [["Sr", "1a", 0, 0, 0], ["Ca", "1a", 0, 0, 0.4978], ["Mg", "1b", "1/3", "2/3", 0.3001], ["Mg", "1c", "2/3", "1/3", 0.7656], ["Sn", "1b", "1/3", "2/3", 0.7003], ["Sn", "1c", "2/3", "1/3", 0.2206]], "relaxed_in": "r²SCAN", "starting_structure": "a calculated one from the Open Quantum Materials Database"}, "values": {"band_gap_eV": 0.0, "band_gap_with_spin_orbit_eV": 0.0}, "ground_state": {"method": "r²SCAN", "program": "dft", "energy_above_hull_meV_per_atom": 50, "band_gap_eV": 0.0, "band_gap_with_spin_orbit_eV": 0.0, "magnetic_order": "none"}, "notes_on_the_results": {"notes": ["The valence and conduction bands overlap, by at least 0.30 eV.", "When HSE06 is made self-consistent with spin–orbit coupling, any gap is still under 0.05 eV."]}, "run_times": {"this_property": ["HSE06 single point with band energies (6 atoms, 144 k-points, bands at 5 k-points): 76 s on 16 vCPUs (AMD EPYC).", "HSE06+SOC single point with band energies (6 atoms, 144 k-points, bands at 1 k-point): 4.5 min on 16 vCPUs (AMD EPYC).", "Together these used 93 vCPU-minutes."]}}